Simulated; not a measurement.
{"formula": "HfMn4P2", "space_group": "P4_2/mnm", "property": "relaxed structure and formation energy", "method": {"name": "r²SCAN", "program": "dft", "known_error": "On magnetic metals in our tests, it missed measured formation enthalpies by 0.08 eV per atom and volumes by 2% on average. Its competing phases and elements may have used any of our builds. Put on one zero, their energies agreed within 0.13 meV per atom in nine of ten, but about one magnetic run in fifty ended in another state."}, "notes": ["A learned potential took the relaxation's first steps, and DFT finished it. No distortion of lower symmetry was looked for, except any that an order of spins or orbitals brings, so the crystal may be unstable against one.", "The values with spin–orbit coupling rest on a further run, with no atom moved and the spins started along c. All the others leave it out.", "The hull is built from a list of measured and predicted phases of these elements, in the same method. Most of those were relaxed by a learned potential and then loosely by DFT, which in a few left the potential's cell as it was.", "In our tests the cohesive energies of 22 transition metals missed by 0.4 eV per atom on average, and a compound carries its elements' errors in proportion.", "The states at the Fermi level are averaged over about 0.1 eV.", "Our list of phases has no other structure of this formula, so none was compared.", "r²SCAN can give a metal moments that are too large, or that the real one lacks, and can choose the wrong order."], "values": {"formation_energy_eV_per_atom": -0.635, "energy_above_hull_meV_per_atom": 59, "cohesive_energy_eV_per_atom": 4.36, "band_gap_eV": 0.0, "states_at_fermi_level_per_eV_per_atom": 0.73, "unenhanced_sommerfeld_coefficient_mJ_per_K2_per_mol_of_atoms": 1.72, "density_g_per_cm3": 8.48, "volume_Å3_per_atom": 12.88, "magnetic_order": "antiferromagnetic", "kind_of_order_is_decided_in_this_method": true, "net_moment_μB_per_formula_unit": 0.0, "formation_energy_with_spin_orbit_eV_per_atom": -0.634, "band_gap_with_spin_orbit_eV": 0.0, "states_at_fermi_level_with_spin_orbit_per_eV_per_atom": 0.73, "dimensions_of_bonding": 3, "is_polar": false, "nearest_neighbours_Å": {"Mn–P": 2.29, "Hf–P": 2.79}, "neighbours": {"Hf": "6 P (4 at 2.79 and 2 at 2.84 Å), 12 Mn (4 at 3.05 and 8 at 3.10 Å) and 2 Hf at 3.74 Å [HfP₆ octahedron, angles 84 to 96°]", "Mn": "3 P (1 at 2.29 and 2 at 2.35 Å), 6 Mn (1 at 2.49, 1 at 2.50 and 4 at 2.57 Å) and 3 Hf (1 at 3.05 and 2 at 3.10 Å)", "P": "6 Mn (2 at 2.29 and 4 at 2.35 Å) and 3 Hf (2 at 2.79 and 1 at 2.84 Å)"}, "lowest_mixture_of_other_formulas": [{"formula": "Hf2Mn12P7", "space_group": "P-6", "share_of_atoms": 0.6, "formation_energy_eV_per_atom": -0.709, "structure_is_from": "Alexandria"}, {"formula": "HfMnP", "space_group": "Pnma", "share_of_atoms": 0.257, "formation_energy_eV_per_atom": -1.044, "structure_is_from": "the Materials Project"}, {"formula": "Mn", "share_of_atoms": 0.143}], "energy_above_that_mixture_meV_per_atom": 59}, "structure": {"cell": {"a": 6.945, "c": 3.737}, "sites": [["Hf", "2a", 0, 0, 0], ["Mn", "8i", 0.1561, 0.5903, 0], ["P", "4f", 0.2892, 0.2892, 0]], "relaxed_in": "r²SCAN", "before_relaxation": {"source": "a calculated one, made by putting other elements into a structure from the Materials Project or the Crystallography Open Database and relaxing it with the learned potential PET-OMat", "space_group": "P4_2/mnm", "cell": {"a": 6.862, "c": 3.657}, "sites": [["Hf", "2a", 0, 0, 0], ["Mn", "8i", 0.1555, 0.5848, 0], ["P", "4f", 0.2844, 0.2844, 0]]}}, "notes_on_the_results": {"notes": ["Through its 6 P, Hf shares edges with 2 Hf and 12 Mn, and corners with 8 Hf (Hf–P–Hf 138°) and 12 Mn. Through its 3 P, Mn shares edges with 3 Hf and 1 Mn, and corners with 3 Hf and 13 Mn (Mn–P–Mn 67 to 145°).", "The formation energy is relative to hcp Hf, antiferromagnetic δ-Mn (lower in r²SCAN than its usual form) and black P (measured enthalpies usually start from red P or else from white P, which lies higher).", "The relaxed crystal is itself among the listed phases, one built by analogy with a form of HfNi₄P₂."]}, "run_times": {"relaxation_and_ground_state": ["The learned potential PET-OMat, first guess at the structure, which DFT may not use (14 atoms): 8 s on 4 vCPUs (Intel Xeon).", "r²SCAN single point, 7 runs (14 atoms): from 14 s (48 k-points, spin-polarised) to 31 s (256 k-points, spin-polarised, light settings) on 4 vCPUs, summing to 2.7 min.", "r²SCAN single point, 56 runs (spin-polarised): from 6 s (14 atoms, 275 k-points, light settings) to 60 s (14 atoms, 252 k-points, light settings) on 16 vCPUs, summing to 21 min.", "r²SCAN relaxation, 19 runs (spin-polarised): from 15 s (28 atoms, 108 k-points, 2 steps) to 82 s (28 atoms, 108 k-points, 9 steps) on 16 vCPUs, summing to 12 min.", "r²SCAN single point (14 atoms, 275 k-points, spin-polarised, light settings): 24 s on 16 vCPUs (AMD EPYC).", "r²SCAN single point with band energies (14 atoms, 450 k-points, bands at 224 k-points, spin-polarised): 32 s on 16 vCPUs (AMD EPYC).", "r²SCAN single point with density of states (14 atoms, 108 k-points, 864-point k-mesh for the density of states, spin-polarised): 17 s on 16 vCPUs (AMD EPYC).", "r²SCAN+SOC single point with density of states (14 atoms, 108 k-points, 864-point k-mesh for the density of states): 68 s on 16 vCPUs (AMD EPYC).", "Together these used 9.7 vCPU-hours."]}}